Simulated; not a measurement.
{"formula": "Zr6C2NS3", "space_group": "C2/m", "property": "electric field gradients and quadrupole couplings", "method": {"name": "r²SCAN", "program": "dft", "known_error": "In our tests on 74 crystals, 83 quadrupole couplings of various elements lay typically 10% from the measured ones, and within 25% four times in five, though small ones can be far off."}, "notes": ["The gradients are for atoms at rest. Vzz is the tensor's principal value of largest size. A coupling is the size of eQVzz/h, for the isotope's tabulated quadrupole moment Q (Stone, IAEA, INDC(NDS)-0833, 2021). A site's number counts its element's sites in the structure's order."], "values": {"sites": {"Zr1": {"Vzz_1e21_V_per_m2": 3.97, "asymmetry": 0.54, "isotope": "91Zr", "quadrupole_coupling_size_MHz": 16.9, "highest_NQR_line_MHz": 4.82}, "Zr2": {"Vzz_1e21_V_per_m2": 3.84, "asymmetry": 0.53, "isotope": "91Zr", "quadrupole_coupling_size_MHz": 16.3, "highest_NQR_line_MHz": 4.67}, "C": {"Vzz_1e21_V_per_m2": 0.27, "asymmetry": 0.0}, "N": {"Vzz_1e21_V_per_m2": 0.34, "asymmetry": 0.07, "Vzz_axis": "at 57° to its shortest bond (to Zr)", "isotope": "14N", "quadrupole_coupling_size_MHz": 0.168, "highest_NQR_line_MHz": 0.129}, "S1": {"Vzz_1e21_V_per_m2": 2.64, "asymmetry": 0.16, "isotope": "33S", "quadrupole_coupling_size_MHz": 4.44, "highest_NQR_line_MHz": 2.23}, "S2": {"Vzz_1e21_V_per_m2": 2.62, "asymmetry": 0.08, "isotope": "33S", "quadrupole_coupling_size_MHz": 4.4, "highest_NQR_line_MHz": 2.2}}}, "structure": {"cell": {"a": 5.964, "b": 10.332, "c": 6.344, "beta": 108.3}, "sites": [["Zr", "4i", 0.2694, 0, 0.8041], ["Zr", "8j", 0.2327, 0.1674, 0.1955], ["C", "4g", 0, 0.3335, 0], ["N", "2a", 0, 0, 0], ["S", "2d", 0, 0.5, 0.5], ["S", "4h", 0, 0.1676, 0.5]], "relaxed_in": "r²SCAN", "starting_structure": "a calculated one from the Alexandria database"}, "ground_state": {"method": "r²SCAN", "program": "dft", "energy_above_hull_meV_per_atom": 86, "magnetic_order": "none"}, "notes_on_the_results": {"notes": ["By Löwdin's projections, N's p orbital along the axis of Vzz holds 1.42 electrons, and the two across it 1.40 each on average. These counts move charge from anions to cations, so they compare only between sites with like neighbours, and to about 0.03 electron. In our tests an imbalance of under 0.2 electron followed the gradient poorly.", "At Zr1, Zr2, C, S1 and S2, a coarser mesh of k-points may change the gradient by up to a quarter, or by 0.04 × 10²¹ V/m² where it is small."]}, "run_times": {"this_property": ["r²SCAN single point with electric field gradients, 2 runs (12 atoms): 14 s (480 k-points) and 25 s (1,210 k-points) on 16 vCPUs (AMD EPYC).", "r²SCAN single point (12 atoms, 480 k-points): 15 s on 16 vCPUs (AMD EPYC).", "Together these used 14 vCPU-minutes."]}}